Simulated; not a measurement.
{"formula": "Ba2Bi2O2S3", "space_group": "C2/m", "property": "Seebeck coefficient against doping and temperature", "of": {"carriers": "holes"}, "method": {"name": "Boltzmann equation at a constant relaxation time, on r²SCAN's bands with spin–orbit coupling and without rVV10", "program": "The DFT code and BoltzTraP2 26.3.1", "known_error": "In our only tests with gaps over 1 eV in r²SCAN, on three oxides and TiCoSb, whose gaps reach 2.2 eV, it fell short of all 14 measured coefficients, typically by a third."}, "notes": ["BoltzTraP2 interpolated the bands from 455 k-points that symmetry leaves distinct, and misses further points near the edges by about 1 meV.", "Each mass is that of one parabolic band with as many holes and the same conductivity or Seebeck coefficient.", "The values without an axis are for grains of all orientations side by side. In so low a symmetry the axes are the conductivity's principal ones, which are found anew at each doping and temperature.", "While one sign of carrier conducts, the coefficient depends on how the relaxation time changes with energy, and not on its length. The second set of values has scattering in proportion to the density of states, which in doped crystals missed measurements by more, nearly always falling short, and sometimes had the wrong sign.", "Doping only moves the Fermi level in the static crystal's bands, which is crude at 10²¹ per cm³. Phonon drag and polarons are left out, and whether the crystal can be so doped or so heated isn't calculated.", "The remaining notes are on the crystal's structure and ground state.", "Without spin–orbit coupling, the gap in r²SCAN+rVV10 of a compound of Pb, Bi or Po can be far wider than the real one, as it is in PbTe and Bi₂Te₃.", "With spin–orbit coupling a gap in r²SCAN+rVV10 is usually too narrow, so it needn't be nearer the real one than the gap without."], "caution": "Some of these results are doubtful; see the notes after them.", "structure": {"cell": {"a": 13.59, "b": 4.06, "c": 9.697, "beta": 124.8}, "sites": [["Ba", "4i", 0.0911, 0, 0.3905], ["Bi", "4i", 0.3139, 0, 0.8697], ["O", "4i", 0.3147, 0, 0.6573], ["S", "2a", 0, 0, 0], ["S", "4i", 0.3581, 0, 0.2723]], "relaxed_in": "r²SCAN+rVV10", "starting_structure": "a calculated one, made by putting other elements into a structure from the Materials Project or the Crystallography Open Database and relaxing it with the learned potential PET-OMat"}, "values": {"net_doping_per_cm3": [1e+18, 1e+19, 1e+20, 1e+21], "seebeck_coefficient_microvolt_per_K": {"300 K": [497, 305, 150, 51], "600 K": [624, 427, 241, 91], "900 K": [685, 488, 294, 118]}, "seebeck_coefficient_with_scattering_by_density_of_states_microvolt_per_K": {"300 K": [410, 219, 71, 10], "600 K": [523, 327, 149, 33], "900 K": [592, 396, 206, 57]}, "seebeck_coefficient_by_axis_microvolt_per_K": {"best conducting": {"300 K": [490, 298, 145, 50], "600 K": [618, 421, 236, 89], "900 K": [680, 483, 289, 115]}, "second": {"300 K": [511, 318, 159, 52], "600 K": [635, 438, 249, 93], "900 K": [691, 495, 300, 122]}, "third": {"300 K": [490, 298, 147, 51], "600 K": [620, 423, 238, 90], "900 K": [683, 485, 292, 118]}}, "conductivity_over_relaxation_time_1e18_per_ohm_m_s": {"300 K": [0.04, 0.4, 3.9, 32], "600 K": [0.037, 0.37, 3.6, 29], "900 K": [0.032, 0.32, 3.1, 26]}, "conductivity_over_relaxation_time_by_axis_1e18_per_ohm_m_s": {"best conducting": {"300 K": [0.064, 0.63, 6.0, 46], "600 K": [0.056, 0.56, 5.4, 42], "900 K": [0.047, 0.47, 4.6, 37]}, "second": {"300 K": [0.039, 0.39, 4.2, 38], "600 K": [0.04, 0.4, 4.0, 34], "900 K": [0.036, 0.36, 3.6, 30]}, "third": {"300 K": [0.016, 0.16, 1.5, 12], "600 K": [0.015, 0.14, 1.4, 11], "900 K": [0.012, 0.12, 1.2, 9.8]}}, "undoped_seebeck_coefficient_microvolt_per_K": {"900 K": -25}, "undoped_seebeck_coefficient_with_scattering_by_density_of_states_microvolt_per_K": {"900 K": 56}, "undoped_seebeck_coefficient_by_axis_microvolt_per_K": {"best conducting": {"900 K": -478}, "second": {"900 K": 975}, "third": {"900 K": 902}}, "undoped_conductivity_over_relaxation_time_1e18_per_ohm_m_s": {"900 K": 0.0011}, "undoped_conductivity_over_relaxation_time_by_axis_1e18_per_ohm_m_s": {"best conducting": {"900 K": 0.0023}, "second": {"900 K": 0.00085}, "third": {"900 K": 0.00023}}, "undoped_carriers_of_each_sign_per_cm3": {"900 K": 1.7e+16}, "fermi_level_below_the_valence_band_top_eV": {"300 K": [-0.08, -0.01, 0.07, 0.24], "600 K": [-0.23, -0.1, 0.03, 0.23], "900 K": [-0.41, -0.23, -0.04, 0.2]}, "conductivity_mass_in_electron_masses": {"300 K": [0.71, 0.71, 0.72, 0.88], "600 K": [0.77, 0.77, 0.79, 0.96], "900 K": [0.88, 0.88, 0.9, 1.1]}, "seebeck_mass_in_electron_masses": {"300 K": [1.0, 1.1, 1.3, 1.7], "600 K": [1.4, 1.4, 1.5, 1.6], "900 K": [1.5, 1.5, 1.5, 1.5]}, "highest_power_factor_over_relaxation_time_1e10_W_per_m_K2_s": {"300 K": 10, "600 K": 28, "900 K": 40}, "doping_at_that_power_factor_per_cm3": {"300 K": 3e+20, "600 K": 4e+20, "900 K": 5e+20}, "seebeck_coefficient_at_that_power_factor_microvolt_per_K": {"300 K": 97, "600 K": 138, "900 K": 165}, "with_a_coefficient_of_at_least_100_microvolt_per_K": {"highest_power_factor_over_relaxation_time_1e10_W_per_m_K2_s": {"300 K": 10}, "doping_at_that_power_factor_per_cm3": {"300 K": 3e+20}, "seebeck_coefficient_at_that_power_factor_microvolt_per_K": {"300 K": 101}}, "gap_of_these_bands_eV": 1.5}, "ground_state": {"method": "r²SCAN+rVV10", "program": "dft", "energy_above_hull_meV_per_atom": 0, "magnetic_order": "none"}, "notes_on_the_results": {"notes": ["The bands have a gap of 1.50 eV, against a gap of 1.90 eV without spin–orbit coupling.", "Within 0.3 eV of their top, the valence bands have maxima at the zone-boundary point k = (1, 0, 0) (one valley) and at a point near k = (0.01, 0.26, 0.49) (2 valleys, 0.07 eV lower). Here k is in the reciprocal axes of the conventional cell. Valleys with a barrier of under 15 meV between them count as one.", "The undoped values hang on the gap, and the coefficient above all on the assumption that electrons and holes have the same relaxation time. At 900 K the two sets disagree even in its sign, so the bands alone don't settle it. At 900 K they hold only for a perfect crystal, since a real one's defects can outnumber so few carriers. At 300 and 600 K the gap is too wide for the sums to give them.", "The highest power factor is sought among the dopings of 10¹⁷ to 10²¹ per cm³ that give the coefficient the carriers' own sign, and leave the Fermi level within 0.5 eV of the gap. At 300 K its coefficient is under 100 μV/K in size, so the carriers' own conduction of heat would leave a poor thermoelectric."]}, "run_times": {"this_property": ["r²SCAN single point, 2 runs (9 atoms): 8 s (48 k-points) and 17 s (200 k-points) on 4 vCPUs (AMD EPYC).", "r²SCAN single point with band energies, 2 runs (9 atoms, 48 k-points): 9 s (bands at 20 k-points) and 18 s (bands at 89 k-points) on 4 vCPUs (AMD EPYC).", "r²SCAN+SOC single point with band energies, 3 runs (9 atoms, 48 k-points): from 14 s (bands at 58 k-points) to 53 s (bands at 177 k-points) on 16 vCPUs, summing to 97 s.", "BoltzTraP2, band interpolation and Boltzmann transport (9 atoms, 6 bands, 455 irreducible k-points): 6 s on 4 vCPUs (Intel Xeon).", "BoltzTraP2, band interpolation and search for valleys (9 atoms, 6 bands, 455 irreducible k-points): 3 s on 4 vCPUs (Intel Xeon).", "Together these used 30 vCPU-minutes."]}}